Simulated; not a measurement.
{"formula": "Ti3WAl", "space_group": "C2/m", "property": "orbital make-up of the electronic states", "method": {"name": "r²SCAN, with Löwdin's projections of the states", "program": "our DFT code", "known_error": "In our tests on 61 crystals, our DFT code and VASP agreed within 0.05 eV on a centre and 1 point on a share nine times in ten, but another choice of orbitals often changes a share by 10 to 60% of itself, and typically moves a centre by 0.1 eV, or by 0.3 for an early metal's d and 0.7 for a metal's p."}, "notes": ["Our DFT code projects the states on free atoms' orbitals, made orthogonal by Löwdin's method, and our own script averages over energy, so counts and shares are approximate.", "A shell's centre is the mean energy of the middle 80% of its filled states, over all its element's atoms, and its marks are the means around their 10% and 90% points. Its count includes its share of the bonds, so a formally empty shell has one too.", "Energies are from the Fermi level, and states are counted down to −17 eV. A shell may have gaps between its marks, so its centre is a mean and needn't be a level. Weight in a distant band can pull a mark far out, and the centre too.", "Densities of states are of both spins, and are converged to about 5%, except beside narrow peaks and in dips. Those at the Fermi level are averaged over about 0.1 eV, so beside a steep edge they take in its tail.", "The rest of the states lies in shells that aren't named, such as most elements' outer s, or in no orbital, as between the atoms. Most metals' empty p shells aren't projected on, so their neighbours' counts and shares take in part of that weight.", "These states are calculated without spin–orbit coupling, which would split W 5d.", "The remaining notes are on the crystal's structure and ground state.", "r²SCAN can give a metal moments that are too large, or that the real one lacks, and can choose the wrong order."], "values": {"filled_shells": {"Ti 3d": {"electrons_per_atom": 2.9, "centre_eV": -1.39, "lower_mark_eV": -3.4, "upper_mark_eV": -0.2}, "W 5d": {"electrons_per_atom": 5.2, "centre_eV": -1.91, "lower_mark_eV": -3.4, "upper_mark_eV": -0.7}, "Al 3p": {"electrons_per_atom": 2.6, "centre_eV": -2.53, "lower_mark_eV": -5.5, "upper_mark_eV": -0.6}}, "states_at_the_fermi_level_per_eV_per_atom": 0.84, "mean_states_per_eV_per_atom_in_ranges_from_the_fermi_level": {"−1.5 to 0 eV": 1.2, "−0.3 to 0 eV": 1.05, "0 to 0.3 eV": 0.72, "0 to 1.5 eV": 0.87}, "shares_at_the_fermi_level_percent": {"Ti 3d": 71, "W 5d": 12, "Al 3p": 7, "the rest": 11}, "states_at_the_fermi_level_per_eV_per_atom_of_its_element": {"Ti 3d": 0.99, "W 5d": 0.51, "Al 3p": 0.28}}, "structure": {"cell": {"a": 9.765, "b": 4.54, "c": 7.727, "beta": 106.67}, "sites": [["Ti", "4i", 0.055, 0, 0.351], ["Ti", "4i", 0.2524, 0, 0.7593], ["Ti", "4i", 0.4411, 0, 0.14], ["W", "4i", 0.1412, 0, 0.0495], ["Al", "4i", 0.3556, 0, 0.4458]], "relaxed_in": "r²SCAN", "starting_structure": "a calculated one from the Alexandria database"}, "ground_state": {"method": "r²SCAN", "program": "our DFT code", "energy_above_hull_meV_per_atom": 60, "magnetic_order": "ferromagnetic"}, "notes_on_the_results": {"notes": ["Within 1.5 eV of the Fermi level the density of states, per eV and atom and averaged over about 0.1 eV, is highest (1.48) at −1.20 eV. It stays above half of that from −1.88 to +0.18 eV, which reaches beyond those 1.5 eV. Within 1.5 eV of the Fermi level it is lowest (0.66) at +0.30 eV."]}, "run_times": {"this_property": ["Our DFT code, r²SCAN single point with density of states (10 atoms, 405 k-points, 2,304-point k-mesh for the density of states, spin-polarised): 77 s on 16 vCPUs (AMD EPYC)."]}}